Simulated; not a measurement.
{"what": "The least recoil energy that knocks AlCl₂ off a surface, as in sputtering and in the ion step of plasma atomic layer etching", "surface": "a rearranged form of amorphous Al₂O₃ with OH, then modified (OH replaced by Cl: 6 in the cell, or 5.4 per nm²)", "kick": "It's given to the group AlCl₂, led by its Al, along the outward normal. All its atoms get the same velocity, whereas a real collision usually hits one. Of a recoil of the Al alone, only 28% would be the motion of the group as a whole, so its threshold could be quite different.", "series": "Other records change the material, its ending, the modifier, its coverage, the kicked atoms or the angle.", "method": "Born–Oppenheimer molecular dynamics in plane-wave PAW DFT, with r²SCAN in VASP, a cutoff of 400 eV and no dipole correction. It has Γ alone, Gaussian smearing of 0.08 eV, whose free energy it follows, and the PAW files Al, Cl, H and O.", "search": "The kicked atoms are given one common velocity, and the rest start still, at 0 K. Velocity Verlet moves them on VASP's forces, with no thermostat and a time step that keeps each move under about 0.1 Å. As bonds stretch, the electrons are solved again from spin-polarised starts, and a lower state is taken. A trial near the threshold then goes back to about where that state became the lower. The energy that it still gains is added to the outward motion of the kicked atoms and their ligands. A trial ends once the leading atom has turned back, or has come clear, with whatever it carries, by 2.5 Å more than the covalent radii's sum and at least 4 Å, or by 0.8 Å less once it's over the whole slab and pulled by under 0.2 eV/Å. One that does neither in 1.6 ps or 700 steps, or that nears the slab's next image, counts as not leaving. One that is clear counts as leaving if it has energy to spare. That is its kinetic energy along the normal, less the binding that remains and the numerical drift of the total energy, of which a hot molecule, or one with atoms that weren't kicked, is charged only its rise's share. The binding comes from the slab and the fragment calculated apart, each neutral and as it stands. Kicks are tried until one that takes it off and one that doesn't lie within 6%. That assumes that a stronger kick never does less, which can fail where the atom runs into others or can take them with it. Where that seemed likely, a weaker kick was tried too.", "limits": "This is one site and one direction, and counts only the first flight. What leaves is taken to be neutral, and the electrons stay in their lowest state that was found. Their total spin is free to change, which a real flight may be too quick for, and would then cost more. There are no vibrations, which would spread the threshold, and no spin–orbit coupling, which would lower it for a heavy open-shell atom. It isn't the ion energy at which sputtering begins, since an ion passes on only part of its energy, and that has to be turned outwards.", "check_against_measurements": "Three thresholds in r²SCAN were checked against electron-beam damage. A threshold's largest part is the energy to free an atom, which was checked by 24 elements' cohesive energies, without zero-point or spin–orbit terms. In r²SCAN those are a mean of 0.36 eV (6%) off, and the differences between elements 0.51 eV (25%), of which 94% have the right sign. The three thresholds meet the marks that were set beforehand, and those differences miss theirs, of 20%. Neither check has a surface of this sort, so it's unchecked.", "slab": "Al₃₆Cl₆H₈O₅₅, over 111 Å². The slab was cut from a glass that the learned potential PET-MAD-S 1.6 quenched from the melt, and that r²SCAN+rVV10 relaxed to zero stress. Its lower part is held, and carries three split water molecules. That potential placed the water, and annealed the slab, and r²SCAN+rVV10 then chose among several forms. This is one patch of 1.1 nm² of one glass, whose sites differ from each other and from other patches'. All that, and any count in its name, describes the surface as it was first made. A further search with nothing added, on learned potentials and then in DFT, found a rearranged form, which is the start here. Its energy against the first, in eV a cell, is -0.96 in r²SCAN+rVV10, -0.97 in RPBE and -1.06 in rev-vdW-DF2. Back bonds broken: 7 Al–O. New ones: 8 Al–O. It has 2 fewer OH and 1 more H₂O. Some H has gone into the slab, down to 3.7 Å under its top cation. A real surface needn't have this form. The modified layer is the lowest, in r²SCAN+rVV10 in our DFT code, of those that learned potentials proposed after 6,396 trial structures. A plasma leaves a layer that is less ordered, and often thicker. Its lattice is r²SCAN+rVV10's, from our DFT code. Its free atoms were relaxed in r²SCAN in VASP, to a largest force of 0.04 eV/Å.", "threshold_in_r²SCAN": {"eV": 23.1, "between_eV": [22.42, 23.68], "found": "as the middle of those two kicks, to within 2.7%", "the_Al_leaves_just_above_it_as": "AlCl₂", "ratio_to_the_frozen_removal_energy": 2.87}, "the_kicked_atoms": {"about": "In r²SCAN, before the kick. Bonds are judged by distance, up to 1.25 times the covalent radii's sum, but none is counted between a compound's cations, and only one for an H on a non-metal. Bader's charges scatter by about 0.1 e between like atoms.", "kicked_mass_Da": 97.9, "depth_of_the_Al_under_the_highest_atom_Å": 1.77, "bonds_to_the_rest_Å": {"Al–O": [1.78, 1.82]}, "bonds_within_the_group_Å": {"Al–Cl": [2.08, 2.17]}, "Bader_charges_e": {"the_kicked_Al": 2.43, "the_whole_group": 0.83, "mean_of_the_atoms_that_hold_it": {"O": -1.66}}, "the_slab's_gap_on_these_k_points_eV": 4.06}, "frozen_removal_energy": {"about": "The energy to take the kicked atoms far away with every atom frozen, theirs and the slab's, as single points on the r²SCAN structure. The slab and the free atoms are each neutral, and each the lowest that a few starting spins led to. The other methods start from r²SCAN's electronic states, and only rVV10 has long-range dispersion. Nothing relaxes, so it's more than a desorption energy.", "eV": {"r²SCAN": 8.02, "r²SCAN+rVV10": 8.38, "PBEsol": 7.67, "RPBE": 6.51, "HSE06": 7.95}, "the_methods": "agree that it costs energy", "spread_eV": 1.87, "spread_%_of_r²SCAN's": 23.4, "moments_in_r²SCAN_μB": {"free AlCl₂": 1, "the slab that is left": 1.0}}, "trials_in_r²SCAN": [{"kick_eV": 11.53, "outcome": "the Al turned back", "after_fs": 435, "steps_calculated": 290, "highest_rise_of_the_group's_centre_Å": 4.57, "drift_of_the_total_energy_%_of_the_kick": 4.2}, {"kick_eV": 14.41, "outcome": "the Al turned back", "after_fs": 322, "steps_calculated": 215, "highest_rise_of_the_group's_centre_Å": 5.41, "drift_of_the_total_energy_%_of_the_kick": 3.0}, {"kick_eV": 18.01, "outcome": "the Al turned back", "after_fs": 292, "steps_calculated": 195, "highest_rise_of_the_group's_centre_Å": 6.02, "drift_of_the_total_energy_%_of_the_kick": 4.1}, {"kick_eV": 22.42, "outcome": "the Al turned back", "after_fs": 275, "steps_calculated": 185, "highest_rise_of_the_group's_centre_Å": 6.75, "gained_by_changes_of_spin_state_eV": 0.01, "drift_of_the_total_energy_%_of_the_kick": 3.3}, {"kick_eV": 23.68, "outcome": "AlCl₂ leaves", "after_fs": 104, "steps_calculated": 78, "highest_rise_of_the_group's_centre_Å": 5.41, "kinetic_energy_along_the_normal_eV": 9.14, "binding_that_remains_eV": 0.17, "spare_eV": 8.84, "gained_by_changes_of_spin_state_eV": 0.01, "drift_of_the_total_energy_%_of_the_kick": 0.7}, {"kick_eV": 25.02, "outcome": "AlCl₂ leaves", "after_fs": 82, "steps_calculated": 61, "highest_rise_of_the_group's_centre_Å": 4.7, "kinetic_energy_along_the_normal_eV": 11.79, "binding_that_remains_eV": 0.21, "spare_eV": 11.45, "gained_by_changes_of_spin_state_eV": 0.01, "drift_of_the_total_energy_%_of_the_kick": 0.6}, {"kick_eV": 27.92, "outcome": "AlCl₂ leaves", "after_fs": 74, "steps_calculated": 57, "highest_rise_of_the_group's_centre_Å": 4.67, "kinetic_energy_along_the_normal_eV": 16.05, "binding_that_remains_eV": 0.19, "spare_eV": 15.72, "gained_by_changes_of_spin_state_eV": 0.04, "drift_of_the_total_energy_%_of_the_kick": 0.6}], "the_slowest_flight_that_left": {"about": "In r²SCAN, after the kick of 23.68 eV. The rise, the kinetic energy and the pull are along the normal, for the centre of mass of the kicked atoms with any ligands that hung on them, less any that have broken away. Their moment is that within the PAW spheres, which hold only part of it.", "columns": ["fs", "rise_Å", "kinetic_energy_eV", "the_cell's_potential_energy_eV", "pull_back_eV_per_Å", "moment_μB"], "rows": [[7.9, 0.53, 22.38, 1.25, 3.92, 0.0], [15.9, 1.05, 20.18, 3.06, 4.28, 0.0], [24.04, 1.55, 18.16, 4.56, 3.78, 0.0], [32.35, 2.04, 16.45, 5.8, 3.35, 0.0], [40.85, 2.51, 14.9, 7.0, 3.24, 0.0], [51.08, 3.05, 13.14, 8.27, 3.31, 0.0], [61.57, 3.56, 11.44, 9.61, 3.2, 0.0], [72.07, 4.05, 10.16, 10.63, 1.88, 0.19], [82.57, 4.51, 9.55, 11.1, 0.89, 0.29], [94.57, 5.02, 9.24, 11.16, 0.37, 0.34]], "hardest_pull_eV_per_Å": 4.35, "at_a_rise_of_Å": 0.88, "as_AlCl₂_comes_clear": {"angle_from_the_normal_deg": 13, "kinetic_energy_of_its_sideways_motion_eV": 0.5, "kinetic_energy_of_its_rotation_and_vibration_eV": 1.45, "kinetic_energy_of_the_slab_eV": 1.67, "largest_move_of_an_atom_of_the_slab_Å": 2.03}}, "tests_of_the_method": {"The frozen removal energy in r²SCAN on a shifted 2×2 mesh": {"eV": 8.03, "difference_eV": 0.01, "difference_%": 0.2}}, "structure": {"about": "In Å, with atoms counted from 0.", "cell": [[10.363, 0.0, 0.0], [-0.074, 10.699, 0.0], [0.0, 0.0, 26.0]], "symbols": ["Al", "Al", "O", "O", "O", "Al", "O", "Al", "O", "O", "O", "Al", "O", "O", "O", "Al", "O", "Al", "Al", "Al", "Al", "O", "O", "O", "O", "Al", "O", "O", "O", "Al", "O", "Al", "O", "Al", "Al", "O", "O", "O", "O", "Al", "O", "O", "Al", "O", "H", "H", "O", "H", "H", "O", "H", "H", "Al", "Al", "O", "O", "O", "O", "O", "Al", "O", "O", "Al", "Al", "O", "O", "Al", "O", "Al", "O", "Al", "Al", "O", "Al", "O", "O", "Al", "O", "Al", "Al", "O", "Al", "O", "O", "O", "Al", "O", "Al", "Al", "O", "O", "Al", "Al", "O", "O", "O", "O", "Cl", "Cl", "H", "Cl", "Cl", "H", "Cl", "Cl"], "positions": [[1.776, 5.05, 4.104], [1.059, 2.227, 4.485], [7.309, 9.059, 3.923], [9.895, 2.857, 3.856], [2.843, 6.349, 4.106], [8.641, 10.293, 4.097], [2.407, 3.369, 4.13], [9.449, 4.684, 4.081], [7.394, 1.112, 4.008], [9.609, 8.793, 4.656], [0.419, 4.942, 5.326], [3.141, 7.388, 5.432], [5.21, 2.731, 4.013], [3.776, 9.044, 5.201], [1.708, 0.529, 4.281], [8.071, 7.672, 4.858], [9.387, 0.712, 5.424], [8.473, 2.212, 4.85], [3.864, 3.176, 5.336], [5.698, 9.097, 4.78], [2.936, 10.63, 5.5], [1.593, 7.613, 6.329], [4.031, 1.361, 5.509], [7.882, 4.029, 4.639], [8.667, 6.339, 3.703], [10.305, 8.272, 6.16], [9.011, 7.104, 6.36], [6.329, 7.542, 5.528], [4.096, 6.629, 6.674], [0.954, 4.024, 6.782], [0.801, 2.328, 6.245], [0.226, 0.58, 6.739], [2.728, 4.054, 6.619], [5.694, 1.061, 4.626], [6.879, 4.149, 6.114], [1.936, 10.629, 6.955], [9.971, 9.604, 7.252], [5.972, 10.427, 5.972], [5.134, 4.168, 6.174], [5.875, 6.843, 7.183], [7.274, 5.504, 7.122], [7.605, 2.534, 6.503], [4.009, 4.947, 7.604], [0.467, 5.129, 2.828], [0.559, 4.656, 2.0], [9.216, 6.821, 3.071], [5.081, 10.394, 3.52], [5.632, 10.403, 2.731], [5.85, 3.325, 3.611], [9.748, 10.666, 2.761], [9.607, 0.713, 2.198], [1.074, 0.032, 3.696], [8.896, 5.883, 7.69], [1.955, 7.334, 8.027], [10.003, 4.426, 7.897], [5.268, 5.847, 8.581], [2.353, 5.737, 8.385], [9.838, 1.336, 8.239], [0.317, 7.484, 8.685], [5.939, 10.043, 7.627], [2.479, 1.439, 9.453], [3.659, 4.008, 9.303], [9.471, 4.209, 9.793], [2.62, 10.413, 8.704], [8.696, 5.889, 9.454], [2.779, 8.575, 8.996], [10.063, 9.147, 8.928], [6.36, 8.411, 8.236], [8.128, 1.888, 8.07], [0.612, 5.228, 10.392], [6.896, 3.124, 10.765], [0.644, 1.328, 9.633], [4.503, 10.542, 8.645], [5.168, 5.893, 10.303], [0.88, 10.284, 9.553], [7.898, 3.125, 9.271], [3.664, 2.543, 10.19], [8.794, 8.553, 9.914], [7.069, 8.414, 9.971], [2.757, 8.032, 10.716], [7.012, 0.552, 8.488], [9.24, 2.681, 12.07], [3.466, 6.403, 10.757], [6.43, 7.049, 10.852], [-0.108, 2.568, 10.59], [2.35, 5.097, 10.041], [6.031, 4.609, 11.13], [5.795, 0.457, 9.82], [7.439, 10.769, 12.225], [5.353, 2.023, 10.395], [6.596, 9.987, 10.813], [9.991, 6.832, 10.354], [7.44, 5.723, 11.802], [8.459, 4.168, 11.46], [7.606, 12.481, 11.762], [1.035, 7.838, 11.209], [8.989, 6.731, 11.884], [2.745, 3.407, 11.957], [6.941, 5.791, 13.883], [9.338, 6.793, 12.781], [3.557, 9.66, 11.813], [9.627, -0.394, 12.418], [0.686, 8.554, 11.768], [10.065, 2.746, 13.975], [6.395, 10.408, 13.992]], "held_atoms": [0, 1, 2, 3, 4, 5, 6, 7, 8, 9, 10, 11, 12, 13, 14, 15, 16, 17, 18, 19, 20, 21, 22, 23, 24, 25, 26, 27, 28, 29, 30, 31, 32, 33, 34, 35, 36, 37, 38, 39, 40, 41, 42, 43, 44, 45, 46, 47, 48, 49, 50, 51], "kicked_atoms": [88, 101, 104], "direction_of_the_kick": [0, 0, 1], "moves_of_over_0.2_Å_by_the_end_of_the_trial_at_23.68_eV": {"Al 62": [-0.04, -0.2, 0.23], "O 64": [0.0, -0.21, 0.12], "O 69": [0.0, -0.23, 0.03], "Al 70": [-0.18, 0.13, -0.1], "Al 81": [-0.08, -0.19, 0.71], "O 84": [-0.24, -0.36, 0.41], "O 86": [-0.18, 0.02, 0.1], "Al 88": [0.66, 0.97, 5.42], "O 89": [0.09, -0.09, 0.25], "O 90": [-0.32, -0.32, -0.13], "O 93": [-0.31, -0.42, 0.33], "O 94": [0.34, -0.26, 1.98], "O 96": [0.1, -0.35, 0.06], "H 99": [0.08, -0.28, 0.06], "Cl 100": [-0.18, -0.02, 0.18], "Cl 101": [-0.24, -0.09, 6.02], "H 102": [0.13, -0.33, 0.21], "Cl 103": [0.5, 0.3, 0.31], "Cl 104": [-0.06, 1.04, 4.78]}}, "run_times": ["r²SCAN relaxation in VASP (105 atoms): 429 s on 32 vCPUs (AMD EPYC).", "single point in VASP (r²SCAN), 7 runs (102 to 105 atoms): 58 to 706 s each on 32 vCPUs (AMD EPYC, Intel Xeon).", "single points of a free atom or molecule in VASP, in several spin states (r²SCAN), 4 runs (3 atoms): 36 to 48 s each on 16 vCPUs (AMD EPYC, Intel Xeon).", "a leg of a r²SCAN trajectory in VASP, 14 runs (105 atoms): 393 to 4,663 s each on 32 vCPUs (AMD EPYC).", "single points in VASP (r²SCAN, r²SCAN+rVV10, PBEsol, RPBE), 2 runs (102 to 105 atoms): 104 to 242 s each on 32 vCPUs (AMD EPYC).", "single points of a free atom or molecule in VASP, in several spin states (r²SCAN, r²SCAN+rVV10, PBEsol, RPBE) (3 atoms): 56 s on 16 vCPUs (AMD EPYC).", "r²SCAN single point in VASP, with Bader's charges by critic2 (105 atoms): 100 s on 32 vCPUs (AMD EPYC).", "single points in VASP (r²SCAN, HSE06), 2 runs (102 to 105 atoms): 376 to 665 s each on 32 vCPUs (AMD EPYC).", "single points of a free atom or molecule in VASP, in several spin states (r²SCAN, HSE06) (3 atoms): 51 s on 16 vCPUs (AMD EPYC)."]}